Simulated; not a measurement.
{"formula": "SO3", "space_group": "P2_1/c", "property": "vacancy", "of": {"defect": "S vacancy", "charge": 0}, "method": {"name": "r²SCAN+rVV10 supercell, relaxed in a fixed cell", "program": "dft", "known_error": "In 25 pure metals the vacancy's energy was 0.3 eV from the measured one on average and up to 1.1 eV off, and five vacancies other than O's in compounds with a gap were 0.2 to 1.1 eV too low; no alloy or metallic compound was checked, and of magnetic compounds only two oxides, whose O vacancies were 0.3 and 0.9 eV too high."}, "notes": ["It is in a supercell of 96 atoms that repeats every 10.1 Å.", "In the compound the chemical potential of S is at most its element's, and wherever it is lower, the vacancy costs less by as much.", "Only the neutral defect was calculated, though in a crystal with a gap a charged one may cost less.", "The remaining notes are on the crystal's structure and ground state.", "The gap in r²SCAN+rVV10 is typically 20 to 30% too narrow, by our tests."], "values": {"formation_energy_with_its_atom_put_in_its_element_eV": 5.85, "the_same_with_no_atom_moved_eV": 11.96, "element_as": "orthorhombic S₈ (space group Fddd)", "change_of_net_moment_muB": 0.0}, "structure": {"cell": {"a": 6.062, "b": 4.03, "c": 8.849, "beta": 109.94}, "sites": [["S", "4e", 0.1807, 0.0239, 0.295], ["O", "4e", 0.0029, 0.2269, 0.6645], ["O", "4e", 0.2868, 0.196, 0.4403], ["O", "4e", 0.2977, 0.6473, 0.7059]], "relaxed_in": "r²SCAN+rVV10", "starting_structure": "a measured one from the Crystallography Open Database"}, "ground_state": {"method": "r²SCAN+rVV10", "program": "dft", "energy_above_hull_meV_per_atom": 0, "magnetic_order": "none"}, "notes_on_the_results": {"notes": ["Relaxing moves the nearest atoms: 4 O by between 0.89 Å inwards and 0.49 Å outwards. That counts only the distance from the site, and the whole move is up to 1.47 Å. The distances that shorten by 0.4 Å or more, to under 3.6 Å, are 1 O–O from 2.51 to 1.17 Å, 1 O–S from 3.96 to 3.20 Å, 1 O–O from 3.43 to 3.02 Å, 3 O–O from 4.44 to 3.39 Å and 1 O–O from 4.03 to 3.58 Å.", "Some of its spins oppose each other, with up to 0.5 μB on one atom. The crystal's gap in r²SCAN+rVV10 is 6.12 eV, and the vacancy leaves 2.0 electrons in it, about 0.4 eV above the valence band, and 2.0 empty states in it, about 1.3 eV above the valence band, and 2.0 empty states in it, about 3.3 eV above the valence band.", "A learned potential (PET-OMat) gave DFT its first guess. It also pushed the atoms around this vacancy to look for other minima, and the lowest that it reached in that way led DFT to a higher form. Six further starting structures for DFT had a new bond or two between the vacancy's anions. One of those gave the lowest form, though those anions moved apart again. Also relaxed: the same site from a pushed guess, 0.02 eV higher (its largest move is O's 1.36 Å, its shortest new contact is O–O at 1.17 Å and its highest filled level lies about 0.5 eV above the valence band); the same site from its first guess, 0.38 eV higher (its largest move is O's 1.11 Å and its shortest new contact is O–O at 1.19 Å).", "The remaining notes are on the crystal's structure and ground state.", "Its volume ends 8% smaller than in the measured structure from which it began. The calculation leaves out thermal and zero-point expansion."]}, "run_times": {"this_property": ["The learned potential PET-OMat, relaxations of a supercell with a vacancy (95 atoms, 1 defect position): 3.6 min on 16 vCPUs (Intel Xeon).", "r²SCAN+rVV10 relaxation in a fixed cell, 16 runs (8 k-points): from 59 s (96 atoms, 6 steps) to 11 min (95 atoms, spin-polarised, 46 steps) on 16 vCPUs (AMD EPYC), summing to 57 min.", "r²SCAN+rVV10 single point, 22 runs (95 atoms, spin-polarised): from 42 s to 2.1 min (both of those: 8 k-points) on 16 vCPUs (AMD EPYC), summing to 25 min.", "r²SCAN+rVV10 single point, 2 runs (16 atoms): 9 s (48 k-points) and 11 s (108 k-points) on 4 vCPUs (AMD EPYC).", "Together these used 23 vCPU-hours.", "Its runs, timed or not, include those on the perfect crystal, but not any shared ones behind its element's energy."]}}